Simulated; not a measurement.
{"material": "amorphous Zn₇₉Ge₂₁ oxide", "nominal_atomic_percent": {"Ge": 9.5, "O": 54.75, "Zn": 35.75}, "how_its_cells_were_made": "The learned potential PET-MAD-S 1.6 cooled 6 melts of about 100 atoms (starting temperature 2800 to 3800 K) at 62 to 84 K/ps, with its pressure corrected to DFT's, to 45% of their starting temperature, and then to 300 K in a few ps. VASP, in r²SCAN+rVV10 without spin, then relaxed each glass's atoms and volume at 0 K. Springs kept the hot anions from pairing. So fast a quench leaves more disorder than a real glass has, and the composition may really crystallise or unmix.", "cell": "Number 1 of 6. One cell's values scatter about the glass's.", "atoms_in_the_cell": {"Ge": 9, "O": 53, "Zn": 35}, "structure": {"method": "A learned potential's quench, last relaxed in r²SCAN+rVV10 by our DFT code.", "cubic_cell_side_angstrom": 10.584, "positions_angstrom": {"Ge": [[4.8, 6.3, 4.08], [3.47, 3.22, 7.96], [2.0, 5.08, 0.12], [1.88, 5.62, 5.08], [1.84, 9.69, 1.11], [7.51, 3.69, 1.22], [6.41, 9.65, 1.4], [9.05, 7.94, 8.64], [9.0, 3.89, 5.88]], "O": [[2.38, 4.05, 4.52], [3.49, 6.46, 5.33], [8.07, 3.18, 2.8], [1.2, 8.92, 5.67], [5.01, 10.56, 8.26], [8.79, 3.79, 0.03], [4.05, 2.48, 9.43], [3.3, 7.83, 8.1], [4.1, 7.28, 2.83], [0.48, 2.35, 2.1], [5.26, 0.2, 0.68], [2.2, 0.48, 0.09], [6.06, 8.07, 0.71], [1.73, 2.8, 7.66], [3.37, 4.93, 7.96], [9.5, 3.83, 7.62], [6.63, 5.22, 1.27], [4.31, 9.49, 5.43], [8.37, 5.4, 5.26], [6.23, 7.07, 4.74], [10.13, 1.28, 9.71], [1.36, 5.26, 1.74], [2.42, 1.17, 5.18], [6.66, 4.73, 7.91], [10.05, 0.73, 6.78], [2.45, 9.87, 2.74], [4.47, 2.52, 6.65], [2.3, 10.54, 7.94], [10.02, 0.29, 3.87], [1.01, 5.87, 9.52], [0.97, 5.88, 6.54], [8.19, 9.41, 9.11], [8.84, 7.02, 2.2], [3.71, 5.53, 0.28], [0.81, 6.54, 4.05], [0.14, 9.3, 1.17], [8.11, 10.07, 1.4], [8.96, 7.39, 7.01], [6.07, 7.43, 7.58], [5.15, 4.66, 3.64], [2.77, 8.47, 0.16], [0.11, 8.64, 8.81], [9.06, 8.47, 4.47], [7.2, 1.66, 8.47], [3.57, 2.93, 2.06], [7.59, 2.81, 5.69], [7.14, 10.13, 6.03], [10.31, 3.19, 4.97], [5.9, 9.74, 3.09], [5.37, 1.88, 3.96], [8.61, 6.6, 9.67], [6.13, 2.69, 0.8], [1.59, 3.42, 10.27]], "Zn": [[0.86, 4.62, 7.98], [10.54, 6.34, 2.34], [9.43, 10.21, 10.48], [4.24, 7.33, 0.87], [5.92, 8.56, 6.09], [6.11, 0.32, 4.69], [7.32, 6.21, 6.77], [4.81, 4.4, 1.5], [2.93, 8.28, 6.27], [3.64, 9.55, 9.12], [10.4, 2.75, 0.4], [1.31, 10.38, 4.28], [5.08, 1.57, 2.09], [8.23, 4.76, 9.0], [2.94, 2.19, 0.45], [1.69, 7.58, 9.07], [6.62, 3.46, 4.12], [8.02, 6.92, 3.95], [6.36, 2.94, 7.25], [7.59, 6.84, 0.72], [1.34, 1.23, 9.0], [3.7, 2.61, 4.69], [3.73, 0.45, 6.68], [9.07, 1.77, 8.15], [4.64, 6.3, 7.99], [6.88, 10.28, 8.0], [9.42, 9.27, 2.72], [9.67, 2.11, 3.36], [5.68, 1.42, 9.71], [0.61, 9.81, 7.3], [10.37, 7.46, 5.58], [9.0, 10.22, 5.43], [0.88, 1.99, 6.0], [4.06, 9.15, 3.5], [1.75, 3.55, 2.76]]}}, "density": {"method": "The volume that VASP's r²SCAN+rVV10 gave after the learned potential's quench.", "known_error": "It was 4% from the measured density (root mean square) in 45 oxide glasses and dense films.", "g_per_cm3": 5.31}, "thermal_conductivity": {"method": "Calculated by the harmonic theory of Allen and Feldman, in r²SCAN+rVV10 without spin, by our plane-wave PAW DFT code. That relaxed the cell's atoms again at its volume, to 0.003 eV/Å, and found its force constants by perturbation theory, at 500 eV and Γ. They were interpolated to 4×4×4 wavevectors, with the long-ranged forces of the Born charges. A mode's diffusivity sums its couplings to the others by the heat flux, and we gave that sum's delta function a Gaussian's standard deviation of 0.99 meV, which is four spacings of the lower half of the modes. The modes have Bose–Einstein statistics, and the structure is frozen at every temperature. Anharmonicity, the long free paths of sound waves, any electrons' heat and a film's interfaces are left out.", "known_error": "It usually reads low, and it failed its check on films. For about 55 bulk oxide glasses at room temperature, it gave a median 0.8 of the measured value, and 0.65 to 1.1 for eight in ten. About a quarter of those were measured as diffusivities, which we multiplied by our own heat capacities. For 19 oxide and nitride films the median was 0.8 too, but that range was 0.5 to 1.6, and it predicted the changes between one laboratory's films no better than assuming none. In–Zn and In–Ga–Zn oxides read 0.45 to 0.75, and no oxide of Hf or Zr could be checked. Other temperatures are nearly unchecked, and the cold values can be much lower still, as Si₃N₄'s was at 100 K.", "at_300_k_w_per_m_k": 0.741, "along_x_y_and_z_at_300_k_w_per_m_k": [0.821, 0.704, 0.697], "by_temperature_w_per_m_k": {"100 K": 0.472, "150 K": 0.588, "200 K": 0.66, "250 K": 0.708, "300 K": 0.741, "400 K": 0.781, "500 K": 0.802, "600 K": 0.815}}, "dielectric_response": {"method": "Perturbation theory in r²SCAN+rVV10 by our DFT code, on a shifted 2×2×2 mesh, with the ions' part from the harmonic modes at Γ. One soft mode can dominate that part in a cell.", "known_error": "These weren't themselves checked against measurements. In 356 oxide cells both constants were a median 2% above those of a method in VASP, whose static constant erred by about 25% against measured oxides. That one was 1.6 to 1.8 times too high for five of nine films with much La or Zr, and only 0.4 to 0.6 of the four highest measured constants, those of Nb₂O₅, SrTa₂O₆, LaLuO₃ and a bismuth borate.", "electronic_dielectric_constant": 3.84, "static_dielectric_constant": 11.7, "mean_born_charges_e": {"Ge": 3.22, "O": -1.95, "Zn": 2.12}}, "run_times": ["r²SCAN+rVV10 relaxation, perturbation theory with a field and Allen–Feldman sums in our DFT code (97 atoms): 555 s on 16 vCPUs (Intel Xeon)."]}